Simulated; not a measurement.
{"formula": "Li8NpO6", "space_group": "R-3", "property": "Mössbauer parameters", "of": {"nucleus": "237Np"}, "method": {"name": "r²SCAN", "program": "dft", "known_error": "In our tests its isomer shifts missed 6 measured ones by 6 mm/s on average, of a range of 92."}, "notes": ["The parameters are for atoms at rest. They are calculated with harder PAW data than usual. Velocities are for the γ ray of 59.54 keV. They are calculated without the U, on the structure and in the magnetic order that r²SCAN+U gave. The coupling is eQVzz, for the ground level's tabulated quadrupole moment Q of +3886 mb (Stone, IAEA, INDC(NDS)-0833, 2021).", "The isomer shift is against NpAl₂, from the density at the nucleus by a straight line that is fitted to the measured shifts of 6 sites. So few sites, of which only one is in a metal, make the known error itself unsure. The one of Np(VI) was missed by 16 mm/s when it was left out of the fit. We haven't compared this nucleus's calculated couplings with measured ones.", "Spin–orbit coupling is left out, which can move the gradients at and beside Np. In our tests it moved some heavy elements' by next to nothing, and Bi's in Bi₂Se₃ by over half.", "The gradients are those of the magnetic state, whose order, uneven filling of the orbitals or slight distortion can give a site a gradient or an asymmetry that the structure's symmetry forbids.", "The remaining notes are on the crystal's structure and ground state.", "The ground state's moments on neptunium are the spins alone, without the orbital moments that spin–orbit coupling brings. The real moments on neptunium, and their order, may be quite different, or they may vanish.", "r²SCAN+U can choose the wrong magnetic order, or give one to a crystal that really has none."], "caution": "The crystal's structure or ground state is in some doubt; see the notes after the results.", "values": {"sites": {"Np": {"isomer_shift_mm_per_s": -11, "quadrupole_coupling_mm_per_s": null}}}, "structure": {"cell": {"a": 5.589, "c": 16.065}, "sites": [["Li", "6c", 0, 0, 0.3583], ["Li", "18f", 0.0236, 0.3778, 0.8757], ["Np", "3a", 0, 0, 0], ["O", "18f", 0.0062, 0.3567, 0.7525]], "relaxed_in": "r²SCAN+U (U = 1 eV on Np)", "starting_structure": "a calculated one from the Open Quantum Materials Database"}, "ground_state": {"method": "r²SCAN+U", "program": "dft", "energy_above_hull_meV_per_atom": 11, "magnetic_order": "ferromagnetic", "kind_of_order_is_decided_in_this_method": false}, "notes_on_the_results": {"notes": ["At Np the calculation gives a quadrupole coupling eQVzz of −52.87 mm/s, from Vzz = −27.0 along c and η = 0, with Vzz in 10²¹ V/m².", "No quadrupole coupling is given as a value, since the f shell may be partly filled, and this calculation can't be relied on for which of its orbitals are filled.", "No hyperfine field is given, since at Np it usually comes mostly from the 5f electrons' orbital moment, which needs spin–orbit coupling.", "The remaining notes are on the crystal's structure and ground state.", "The magnetic order is undecided, since the lowest states are too close to rank with confidence.", "The electrons with a U may settle in several states, and this is the lowest that a search found in this cell."]}, "run_times": {"this_property": ["r²SCAN single point (15 atoms, 4×4×4 k-mesh, spin-polarised): 25 s on 4 vCPUs (Intel Xeon).", "r²SCAN single point (15 atoms, 320 k-points, spin-polarised): 15 s on 16 vCPUs (Intel Xeon).", "r²SCAN single point with electric field gradients (15 atoms, 320 k-points, spin-polarised, 800 eV cutoff): 38 s on 16 vCPUs (Intel Xeon).", "Together these used 16 vCPU-minutes."]}}